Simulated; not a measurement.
{"formula": "In3CrO6", "space_group": "P2_1/c", "property": "magnetic ground state among collinear orders", "method": {"name": "r²SCAN+U (U = 1 eV on Cr)", "program": "dft", "known_error": "On oxides and halides with a U in our tests, it told rightly whether a magnet has a net moment or is an antiferromagnet in 158 of 184, missed measured ordered moments by 0.3 μB on average, and gave an order to 10 of 11 that really have none. Its competing phases and elements may have used any of our builds. Put on one zero, their energies agreed within 0.13 meV per atom in nine of ten, but about one magnetic run in fifty ended in another state."}, "notes": ["The moments are spins alone, and a site's is that within a sphere whose radius is about 0.4 of its atom's shortest bond.", "In our tests on oxides, the gap in r²SCAN with a U missed measured ones by 0.5 eV on average, and was about as often too wide as too narrow."], "caution": "Some of these results are doubtful; see the notes after them.", "structure": {"cell": {"a": 5.278, "b": 5.473, "c": 9.562, "beta": 124}, "sites": [["In", "2a", 0, 0, 0], ["In", "4e", 0.2256, 0.0589, 0.7486], ["Cr", "2d", 0.5, 0, 0.5], ["O", "4e", 0.1276, 0.1843, 0.4278], ["O", "4e", 0.2413, 0.7021, 0.4197], ["O", "4e", 0.402, 0.0762, 0.264]], "relaxed_in": "r²SCAN+U (U = 1 eV on Cr)", "starting_structure": "a calculated one from the Alexandria database"}, "values": {"magnetic_order": "antiferromagnetic", "kind_of_order_is_decided_in_this_method": true, "net_moment_μB_per_formula_unit": 0.0, "site_moments_μB": {"Cr": [2.42, -2.42]}, "list_of_orders": [{"order": "the ground state's order (spins opposed in all of the Cr–Cr pairs at 5.28 Å, 2/3 at 5.47 Å and none at 5.51 Å)", "energy_meV_per_magnetic_atom": -0.8}, {"order": "spins opposed in all of the Cr–Cr pairs at 5.28 Å, 1/3 at 5.47 Å and half at 5.51 Å", "energy_meV_per_magnetic_atom": -0.6}, {"order": "spins opposed in all of the Cr–Cr pairs at 5.28 Å, none at 5.47 Å and all at 5.51 Å", "energy_meV_per_magnetic_atom": -0.6}, {"order": "spins opposed in all of the Cr–Cr pairs at 5.28 Å, 2/3 at 5.47 Å and half at 5.51 Å", "energy_meV_per_magnetic_atom": -0.4}, {"order": "parallel spins", "energy_meV_per_magnetic_atom": 0}]}, "ground_state": {"method": "r²SCAN+U", "program": "dft", "energy_above_hull_meV_per_atom": 79}, "notes_on_the_results": {"notes": ["By their coarse meshes of k-points, the list's energies can be several meV off.", "The lowest orders that were compared lie within 1 meV per magnetic atom of each other, so in this method the crystal would order only below about 10 K, if at all, unless other pairs of spins couple more strongly.", "Another structure of this formula, one from Alexandria in space group R-3, lies 66 meV per atom below the crystal.", "Spins are opposed in all of the Cr–Cr pairs at 5.28 Å and in 2/3 at 5.47 Å. The spins form alternating (100) layers, 4.4 Å apart.", "This is the lowest state found from nine collinear starts. The list's distances and energies, per Cr, are from rougher runs with fewer k-points, on the structure relaxed from parallel spins. With the full k-points, and relaxed only where that promised a gain, this state lies 0.8 meV per Cr below parallel spins. Relaxing this order promised next to no gain, so its structure is the one to which the parallel start relaxed. The list leaves out further states, from −0.2 up."]}}